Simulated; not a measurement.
{"series": "Single impacts of O at 25 eV on amorphous Si₃N₄, along the normal, aimed at point 1 of an evenly scattered sequence", "what_changes": "the surface's ending or coverage, and with it the atoms at the aim", "about": "These values are gathered from the members' own records, and the series may have further members that aren't given here. A pair of members is compared in the methods that have both. The methods disagree on it if two put it in opposite orders, each by more than any stated margin, and it's otherwise too close to tell if one is within that margin. Signs are counted likewise. A percentage is null where the mean size is within the margin. Agreement between methods doesn't show that they're right.", "quantities": [{"quantity": "the share of its energy that the projectile takes away, in %", "methods_and_checks": ["Each value is from one trajectory of a neutral atom into a slab at rest, by Born–Oppenheimer dynamics in VASP in the functional that is named. It hasn't been checked against measurements. The periodic cells are small, which can change what leaves and the damage. Such cells were tested against much larger ones with Ar, on a learned potential. Where either cell lost an atom off its top, both lost as many in about 70%. The counts of broken bonds differed by 28% of their mean. Bonds are judged by distance."], "members": [{"member": "a rearranged form of amorphous Si₃N₄ with F and NH", "note": "In r²SCAN: The O is reflected, and keeps 1.16 eV (4.6% of its energy). Nothing else leaves within 316 fs. No bond is left broken or new. Its own record lists a doubt.", "r²SCAN": 4.6, "PBEsol": 8.0, "RPBE": 0.0}, {"member": "a rearranged form of amorphous Si₃N₄ with NH₂ and NH", "note": "In r²SCAN: The O stays, and once relaxed lies 4.0 Å beneath the host's top, bonded to 1 Si and 1 N (1.45 to 1.83 Å). Nothing leaves within 273 fs. Once relaxed, atoms of the slab that have moved by over 1 Å: none. The furthest move is 0.57 Å. Bonds between its remaining atoms that are broken: 1 Si–N. New ones: none.", "r²SCAN": 0.0}]}, {"quantity": "the projectile's greatest depth beneath the top layer of Si atoms, in Å", "methods_and_checks": ["Each value is from one trajectory of a neutral atom into a slab at rest, by Born–Oppenheimer dynamics in VASP in the functional that is named. It hasn't been checked against measurements. That layer's height is the one above which the slab at rest has about one such atom per 30 Å²."], "members": [{"member": "a rearranged form of amorphous Si₃N₄ with F and NH", "note": "Its highest Si, which is bonded to 3 N and 1 F, lies 0.5 Å above that layer, and its highest atom of any kind 2.0 Å. Its own record lists a doubt.", "r²SCAN": -0.87, "PBEsol": -0.86, "RPBE": -0.61}, {"member": "a rearranged form of amorphous Si₃N₄ with NH₂ and NH", "note": "Its highest Si, which is bonded to 4 N, lies 1.3 Å above that layer, and its highest atom of any kind 3.6 Å.", "r²SCAN": 1.99}]}, {"quantity": "the greatest kinetic energy of any of the slab's atoms, in eV", "methods_and_checks": ["Each value is from one trajectory of a neutral atom into a slab at rest, by Born–Oppenheimer dynamics in VASP in the functional that is named. It hasn't been checked against measurements."], "members": [{"member": "a rearranged form of amorphous Si₃N₄ with F and NH", "note": "Its own record lists a doubt.", "r²SCAN": 12.21, "PBEsol": 12.95, "RPBE": 11.94}, {"member": "a rearranged form of amorphous Si₃N₄ with NH₂ and NH", "r²SCAN": 12.55}]}, {"quantity": "the potential energy at the step with the greatest force on the projectile, in eV", "methods_and_checks": ["Single points in VASP on structures from one r²SCAN trajectory for each member, counted from the slab at rest and the projectile far away. All the methods share those structures, and what an impact leaves is partly chance, so their agreement doesn't make a jump between members a trend. No such energy has been checked against a measurement."], "members": [{"member": "a rearranged form of amorphous Si₃N₄ with F and NH", "note": "Its own record lists a doubt.", "r²SCAN": 13.42, "r²SCAN+rVV10": 13.33, "PBEsol": 12.56, "RPBE": 14.01}, {"member": "a rearranged form of amorphous Si₃N₄ with NH₂ and NH", "r²SCAN": 11.46, "r²SCAN+rVV10": 11.35, "PBEsol": 10.74, "RPBE": 12.3}], "agreement": {"margin": 0.2, "all methods": {"on_each_member's_sign": {"agree": 2, "disagree": 0}, "on_each_pair's_order": {"agree": 1, "disagree": 0}}, "r²SCAN+rVV10 against r²SCAN": {"on_each_member's_sign": {"agree": 2, "disagree": 0}, "on_each_pair's_order": {"agree": 1, "disagree": 0}, "mean_difference": -0.1, "mean_absolute_difference_as_percent_of_the_mean_size": 0.8, "mean_absolute_difference_in_changes_between_members_as_percent_of_their_mean_size": 1.0}, "PBEsol against r²SCAN": {"on_each_member's_sign": {"agree": 2, "disagree": 0}, "on_each_pair's_order": {"agree": 1, "disagree": 0}, "mean_difference": -0.79, "mean_absolute_difference_as_percent_of_the_mean_size": 6.4, "mean_absolute_difference_in_changes_between_members_as_percent_of_their_mean_size": 7.1}, "RPBE against r²SCAN": {"on_each_member's_sign": {"agree": 2, "disagree": 0}, "on_each_pair's_order": {"agree": 1, "disagree": 0}, "mean_difference": 0.715, "mean_absolute_difference_as_percent_of_the_mean_size": 5.7, "mean_absolute_difference_in_changes_between_members_as_percent_of_their_mean_size": 12.8}}}]}